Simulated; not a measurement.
{"formula": "BeCl2", "space_group": "Ibam", "property": "relaxed structure and ground state", "method": {"name": "optB88-vdW", "program": "VASP 6.6.1", "in_general": "The crystal is relaxed with density functional theory in VASP, a plane-wave PAW code, using optB88-vdW, a nonlocal van der Waals functional, with spin. DFT starts from a learned potential's guess (PET-MAD or PET-OMat) where that lies near the starting structure, and from the starting structure too where the guess goes far. A few collinear magnetic orders are tried wherever a moment survives, and the relaxation keeps the starting symmetry unless such an order lowers it. All this is at 0 K, for perfectly ordered crystals, without zero-point energy, spin–orbit coupling or a Hubbard U. VASP gives the energies, forces and stresses, and our own optimiser moves the atoms and the cell, with the stress corrected for the finite cutoff."}, "structure": {"cell": {"a": 5.136, "b": 9.688, "c": 5.234}, "sites": [["Be", "4a", 0, 0, 0.25], ["Cl", "8j", 0.2143, 0.1139, 0]], "relaxed_in": "optB88-vdW", "starting_structure": "a measured one from the Crystallography Open Database", "before_relaxation": {"space_group": "Ibam", "cell": {"a": 5.285, "b": 9.807, "c": 5.227}, "sites": [["Be", "4a", 0, 0, 0.25], ["Cl", "8j", 0.207, 0.1117, 0]]}}, "values": {"volume_Å3_per_atom": 21.7, "density_g_per_cm3": 2.04, "formation_energy_eV_per_atom": -1.669, "band_gap_eV": 6.41, "least_direct_gap_eV": 6.63, "magnetic_order": "none"}, "measured": ["Measured at an unlisted temperature: a = 5.285 Å, b = 9.807 Å and c = 5.227 Å (Zhurnal Neorganicheskoi Khimii 45, 1619, 2000; COD 1526848). The relaxed volume is 3.9% smaller. In the measured cell, the relaxed fractional coordinates put every atom within 0.05 Å of its measured place."], "notes_on_the_results": {"notes": ["Relaxed BeCl₂: space group Ibam, 6 atoms in the primitive cell, 21.70 Å³ per atom, 2.04 g/cm³", "Neighbours: Be has 4 Cl at 2.04 Å [BeCl₄ tetrahedron, angles 100 to 115°]. Cl has 2 Be at 2.04 Å (80° apart). The shortest Be–Be distance is 2.62 Å.", "The strongest bonds, judged by their lengths, form chains, and the shortest contact between those is Cl–Cl at 3.67 Å.", "Formation energy: −1.669 eV per atom, from hcp Be (space group P6_3/mmc) and Cl₂ molecules.", "Magnetism: no moments survive from a start with parallel spins.", "Band gap (optB88-vdW): 6.41 eV, indirect, from a point near k = (0.53, 0, 0) to Γ. The least direct gap is 6.63 eV, at Γ. Here k is in the reciprocal axes of the conventional cell."]}, "run_times": {"this_calculation": ["VASP, optB88-vdW single point (6 atoms, 32 k-points, spin-polarised, light settings): 22 s on 16 vCPUs (Intel Xeon).", "The learned potential PET-OMat, finite-difference Hessian to precondition DFT's relaxation, 3 runs (6 atoms): 9 to 13 s each on 4 vCPUs (Intel Xeon), summing to 32 s.", "VASP, optB88-vdW relaxation, 3 runs (6 atoms): from 54 s (36 k-points, 3 steps) to 77 s (144 k-points, 3 steps) on 16 vCPUs, summing to 3.5 min.", "VASP, optB88-vdW single point with band energies (6 atoms, 75 k-points, bands at 107 k-points): 31 s on 16 vCPUs (AMD EPYC).", "Together these used 72 vCPU-minutes."]}}